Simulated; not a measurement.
{"material": "amorphous SiO₂/largely crystalline HfO₂ with an oxide layer of 50% Al and 50% Na", "family": "dipole layers between amorphous silica and largely crystalline hafnia", "design": {"dopant": "Na", "codopant": "Al", "share": 50}, "added_cations_1e14_per_cm2": {"Al": 3.63, "Na": 3.63}, "method": "Learned potentials made this structure. NEP89 quenched the two films, and PET-MAD relaxed them, and then, with every mass set to 25 u, melted the middle of the stack at 5000 K, held it at 3200 K for 4.5 ps, cooled it to 1400 K in 9 ps and then to 100 K, and relaxed it. r²SCAN at 500 eV (PAW, Γ point, dipole correction) then relaxed it for up to 12 steps, towards 0.12 eV/Å. Atoms tagged 0 stayed where the potentials put them, and those tagged 2 moved as one body. The undoped stacks' and crystalline oxides' values were calculated beforehand in the DFT code, with the same PAW files. A threshold shift is the vacuum step of a blank, which is the same stack with a layer of HfO₂, less this stack's.", "check_against_measurements": "This method missed its check: for six elements, differences between mean shifts were 0.32 V off, where 0.25 was allowed and predicting no change gives 0.44. That supports a large change's direction, and not its size. The other quantities are unchecked. Measured with Al alone, in other stacks: +40 mV for each 10¹⁴/cm² (Suarez-Segovia et al., IEEE Electron Device Letters), and +0.12 V for 0.56 nm of its oxide (Zheng et al., IEEE Transactions on Electron Devices, 2022). No measured shift was compared for Na.", "limits": "There is no silicon channel, gate metal or fixed charge, and the layer was put at the interface by hand. The potentials have no explicit long-range electrostatics. PET-MAD's energies favour large dipoles more than r²SCAN's do, so it probably exaggerates differences between layers. The slab's free faces can set its gap. The melt's height is fixed by an assumed volume for each oxide, which the added thickness mostly repeats.", "note": "This is one small glass. Its step scatters from glass to glass by 0.6 to 1.2 V, depending on the layer, so only the mean of many is a prediction. A state's shares are as the DFT code divides it among the atoms, and another division would give other shares.", "zero_of_the_shifts": "The blank only adds HfO₂ to HfO₂, which should shift nothing, yet its vacuum step lies 0.26 ± 0.05 V from that of the stack with no layer, for an unknown cause. So the zero of these shifts is unsure by about that much, and those from the blank were mostly more negative than the measured ones.", "threshold_shift_of_all_cells_V": {"mean": -0.811, "standard_error": 0.077, "cells": 125, "mean_from_the_stack_with_no_layer": -0.545}, "r2SCAN": {"vacuum_step_hafnia_less_silica_eV": -0.89, "slab_gap_eV": 4.394, "highest_filled_state_shares": {"Si": 0.0, "O": 0.94, "Hf": 0.03, "Al": 0.02, "Na": 0.01}, "lowest_empty_state_shares": {"Si": 0.0, "O": 0.4, "Hf": 0.6, "Al": 0.0, "Na": 0.0}, "threshold_shift_V": -0.711, "largest_force_left_eV_per_angstrom": 0.119, "dopants": {"Al": {"effective_coordination_number": 4.14, "oxygen_bond_angstrom": 1.795, "share_of_its_oxygens_on_Si": 0.07, "share_of_its_oxygens_on_Hf": 0.8}, "Na": {"effective_coordination_number": 4.47, "oxygen_bond_angstrom": 2.463, "share_of_its_oxygens_on_Si": 0.42, "share_of_its_oxygens_on_Hf": 0.58}}, "Si_O_Si_bridges": 46, "oxygens_on_one_Si": 4, "O_O_bonds": 0}, "structure_from_the_learned_potentials": {"cell_angstrom": [10.5, 10.5, 28.0], "elements": "Si Si Si Si O Si O O O O O O O O Si O Si O O O O Si Si O Si O Si Si O Si O Si O O Si O O Si Si O Si O O O Si O Si O O O O O O O O Si O O O Si O O O O O O Si O O O Si O O O O Hf Hf Hf O O Hf O Hf O Hf O O Hf O O Hf Hf O O Hf Hf O O Hf Hf O O O O Hf O O Hf O Hf O O Hf O O O O O O O Hf O O O O Hf Hf O O O O O Hf Hf O O O O O O O O Hf Hf Al O Al O Al Al Na O O O Na O Na O O Na", "tags": "1011010101001010100110011001000000101001000111001101111100101101010111101222222221111221111221211111112211122121212122121112112122111222121222221111111111111111", "positions_angstrom": [[5.336, 0.056, 11.623], [0.029, 0.477, 6.158], [5.546, 3.06, 12.104], [2.067, 1.996, 9.968], [0.359, 4.674, 5.518], [9.592, 2.653, 10.93], [9.82, 3.483, 7.54], [8.862, 1.34, 11.589], [0.684, 6.24, 7.728], [4.861, 9.215, 15.138], [0.181, 1.954, 5.506], [3.672, 9.9, 7.81], [10.26, 7.489, 10.028], [10.15, 7.222, 5.529], [4.516, 3.813, 9.484], [7.643, 7.976, 5.607], [10.334, 6.129, 9.134], [6.54, 6.491, 7.405], [8.519, 3.264, 5.238], [6.863, 10.041, 11.851], [1.424, 8.945, 11.958], [5.299, 6.483, 8.417], [2.772, 0.63, 7.208], [6.815, 3.5, 12.999], [8.324, 10.356, 11.206], [7.267, 3.893, 7.46], [9.726, 9.904, 8.678], [2.988, 4.394, 13.52], [4.418, 3.445, 7.909], [9.18, 8.419, 6.034], [9.658, 9.838, 5.358], [4.358, 3.107, 6.339], [4.987, 6.878, 5.327], [2.139, 1.494, 8.436], [0.312, 5.129, 11.923], [1.559, 10.446, 6.366], [5.106, 10.468, 10.001], [0.732, 6.16, 6.098], [6.57, 6.749, 5.817], [5.29, 8.01, 8.994], [3.713, 6.039, 5.989], [9.44, 8.628, 7.653], [3.912, 6.239, 7.593], [5.603, 3.106, 10.48], [4.329, 9.291, 9.148], [4.847, 3.378, 15.576], [8.556, 4.02, 8.415], [9.779, 0.637, 7.602], [5.203, 1.48, 12.396], [10.122, 6.341, 12.664], [2.232, 6.563, 5.596], [0.521, 2.29, 10.278], [5.12, 5.351, 9.567], [9.319, 9.206, 11.838], [8.55, 3.189, 9.799], [0.135, 8.724, 10.984], [7.074, 5.351, 5.167], [8.817, 5.601, 8.738], [9.894, 3.729, 12.112], [9.993, 3.36, 5.929], [0.484, 5.148, 10.259], [1.822, 4.893, 12.507], [3.708, 4.437, 5.641], [0.413, 9.83, 9.762], [3.584, 1.677, 6.25], [4.404, 4.069, 12.708], [7.146, 3.866, 5.835], [3.065, 3.3, 10.086], [3.065, 8.837, 10.05], [8.378, 10.144, 9.595], [2.719, 9.728, 11.352], [5.812, 2.971, 5.605], [0.239, 8.906, 15.431], [0.804, 6.531, 22.78], [7.807, 6.53, 22.773], [4.307, 10.412, 21.303], [6.056, 2.576, 22.403], [7.806, 10.414, 21.304], [6.056, 4.047, 21.01], [9.558, 6.575, 20.818], [9.555, 2.576, 22.41], [5.984, 8.17, 16.949], [4.616, 7.159, 15.388], [9.502, 5.494, 17.283], [1.024, 9.315, 17.18], [6.057, 6.574, 20.818], [9.557, 4.047, 21.019], [4.309, 4.067, 17.365], [0.738, 7.796, 18.412], [4.345, 5.379, 19.154], [4.314, 9.371, 17.568], [7.807, 5.162, 21.3], [7.802, 3.724, 22.831], [9.208, 2.969, 17.73], [0.807, 5.164, 21.306], [6.147, 4.54, 14.635], [2.034, 2.521, 16.84], [7.851, 7.871, 18.742], [0.604, 4.099, 17.541], [2.433, 1.471, 18.63], [2.661, 0.005, 17.119], [4.124, 2.579, 18.691], [2.553, 1.327, 20.821], [2.555, 9.3, 21.019], [9.667, 1.308, 18.715], [0.82, 2.624, 19.028], [4.082, 9.707, 12.281], [0.804, 10.414, 21.306], [6.058, 1.324, 20.82], [6.115, 6.828, 18.637], [2.552, 6.578, 20.822], [7.989, 9.876, 15.07], [4.306, 5.162, 21.302], [6.428, 3.284, 17.913], [4.308, 6.529, 22.776], [5.356, 5.796, 16.809], [9.555, 9.298, 21.014], [4.307, 3.722, 22.829], [4.315, 0.139, 19.176], [6.057, 9.296, 21.014], [6.0, 1.507, 18.68], [7.79, 0.622, 19.148], [7.684, 5.325, 19.037], [0.806, 1.281, 22.781], [6.097, 6.54, 14.264], [9.464, 6.771, 18.769], [2.556, 2.576, 22.406], [2.508, 0.81, 11.013], [7.805, 8.972, 22.831], [0.803, 8.974, 22.831], [0.888, 0.039, 19.139], [0.82, 5.428, 19.216], [2.627, 6.618, 18.659], [2.555, 7.826, 22.407], [4.307, 8.971, 22.83], [0.806, 3.724, 22.833], [5.828, 0.313, 17.023], [7.806, 1.281, 22.78], [2.947, 7.877, 16.857], [4.305, 1.28, 22.775], [2.556, 4.048, 21.017], [9.556, 1.327, 20.824], [6.056, 7.824, 22.403], [9.555, 7.825, 22.404], [1.222, 2.546, 15.208], [4.349, 7.918, 18.981], [6.5, 9.591, 15.88], [0.048, 1.294, 14.788], [7.975, 4.231, 17.489], [9.669, 10.364, 15.344], [9.074, 3.19, 14.246], [9.877, 0.079, 17.13], [3.399, 5.68, 14.488], [2.508, 5.11, 17.323], [4.062, 1.137, 14.568], [2.525, 2.947, 14.095], [8.311, 7.596, 13.402], [0.392, 4.054, 15.525], [7.678, 4.314, 15.725], [0.668, 6.411, 14.779]]}, "structure_after_r2SCAN": {"cell_angstrom": [10.5, 10.5, 28.0], "elements": "Si Si Si Si O Si O O O O O O O O Si O Si O O O O Si Si O Si O Si Si O Si O Si O O Si O O Si Si O Si O O O Si O Si O O O O O O O O Si O O O Si O O O O O O Si O O O Si O O O O Hf Hf Hf O O Hf O Hf O Hf O O Hf O O Hf Hf O O Hf Hf O O Hf Hf O O O O Hf O O Hf O Hf O O Hf O O O O O O O Hf O O O O Hf Hf O O O O O Hf Hf O O O O O O O O Hf Hf Al O Al O Al Al Na O O O Na O Na O O Na", "tags": "1011010101001010100110011001000000101001000111001101111100101101010111101222222221111221111221211111112211122121212122121112112122111222121222221111111111111111", "positions_angstrom": [[5.358, 0.002, 11.587], [0.029, 0.477, 6.158], [5.623, 2.985, 11.964], [2.077, 1.978, 9.972], [0.359, 4.674, 5.518], [9.599, 2.622, 10.907], [9.82, 3.483, 7.54], [8.866, 1.317, 11.579], [0.684, 6.24, 7.728], [4.984, 9.06, 14.906], [0.181, 1.954, 5.506], [3.672, 9.9, 7.81], [10.277, 7.472, 10.01], [10.15, 7.222, 5.529], [4.519, 3.8, 9.472], [7.643, 7.976, 5.607], [10.339, 6.117, 9.124], [6.54, 6.491, 7.405], [8.519, 3.264, 5.238], [6.88, 9.984, 11.827], [1.446, 8.917, 11.94], [5.299, 6.483, 8.417], [2.772, 0.63, 7.208], [6.927, 3.416, 12.799], [8.341, 10.327, 11.204], [7.267, 3.893, 7.46], [9.726, 9.904, 8.678], [3.076, 4.278, 13.347], [4.418, 3.445, 7.909], [9.18, 8.419, 6.034], [9.658, 9.838, 5.358], [4.358, 3.107, 6.339], [4.987, 6.878, 5.327], [2.139, 1.494, 8.436], [0.365, 5.082, 11.856], [1.559, 10.446, 6.366], [5.126, 10.447, 9.97], [0.732, 6.16, 6.098], [6.57, 6.749, 5.817], [5.299, 8.006, 8.985], [3.713, 6.039, 5.989], [9.44, 8.628, 7.653], [3.912, 6.239, 7.593], [5.651, 3.02, 10.344], [4.332, 9.28, 9.136], [4.991, 3.214, 15.316], [8.556, 4.02, 8.415], [9.779, 0.637, 7.602], [5.246, 1.436, 12.327], [10.201, 6.322, 12.57], [2.232, 6.563, 5.596], [0.524, 2.25, 10.259], [5.115, 5.343, 9.566], [9.344, 9.184, 11.823], [8.555, 3.171, 9.786], [0.158, 8.697, 10.972], [7.074, 5.351, 5.167], [8.817, 5.601, 8.738], [9.931, 3.704, 12.07], [9.993, 3.36, 5.929], [0.511, 5.108, 10.197], [1.883, 4.831, 12.398], [3.708, 4.437, 5.641], [0.419, 9.811, 9.749], [3.584, 1.677, 6.25], [4.495, 4.025, 12.521], [7.146, 3.866, 5.835], [3.079, 3.278, 10.09], [3.07, 8.818, 10.03], [8.381, 10.132, 9.592], [2.735, 9.704, 11.339], [5.812, 2.971, 5.605], [0.389, 8.695, 15.157], [0.952, 6.31, 22.486], [7.956, 6.309, 22.478], [4.455, 10.19, 21.008], [6.204, 2.355, 22.108], [7.955, 10.192, 21.01], [6.205, 3.826, 20.716], [9.707, 6.354, 20.523], [9.704, 2.354, 22.115], [6.149, 8.001, 16.686], [4.741, 7.022, 15.135], [9.661, 5.291, 17.001], [1.182, 9.11, 16.895], [6.206, 6.353, 20.523], [9.705, 3.826, 20.724], [4.495, 3.895, 17.119], [0.884, 7.583, 18.111], [4.504, 5.178, 18.867], [4.467, 9.18, 17.303], [7.955, 4.94, 21.005], [7.951, 3.502, 22.536], [9.335, 2.756, 17.457], [0.955, 4.942, 21.011], [6.276, 4.445, 14.437], [2.071, 2.237, 16.531], [8.011, 7.667, 18.471], [0.739, 3.866, 17.252], [2.562, 1.261, 18.333], [2.827, -0.203, 16.823], [4.252, 2.362, 18.368], [2.701, 1.106, 20.526], [2.704, 9.078, 20.724], [9.804, 1.089, 18.416], [0.96, 2.412, 18.758], [4.11, 9.659, 12.242], [0.953, 10.192, 21.011], [6.206, 1.103, 20.525], [6.273, 6.646, 18.362], [2.701, 6.357, 20.527], [8.131, 9.637, 14.792], [4.455, 4.941, 21.007], [6.578, 3.091, 17.659], [4.456, 6.307, 22.481], [5.534, 5.618, 16.521], [9.704, 9.077, 20.719], [4.456, 3.5, 22.534], [4.475, -0.061, 18.89], [6.206, 9.075, 20.719], [6.146, 1.307, 18.402], [7.934, 0.414, 18.847], [7.843, 5.122, 18.752], [0.954, 1.06, 22.486], [6.22, 6.436, 14.001], [9.622, 6.563, 18.485], [2.704, 2.354, 22.111], [2.524, 0.783, 10.998], [7.953, 8.751, 22.536], [0.952, 8.752, 22.536], [1.036, -0.186, 18.833], [0.966, 5.214, 18.923], [2.76, 6.397, 18.372], [2.703, 7.605, 22.112], [4.455, 8.749, 22.535], [0.955, 3.503, 22.538], [5.971, 0.151, 16.727], [7.955, 1.06, 22.485], [3.092, 7.669, 16.607], [4.454, 1.058, 22.48], [2.705, 3.827, 20.722], [9.704, 1.106, 20.529], [6.205, 7.603, 22.108], [9.704, 7.604, 22.109], [1.303, 2.333, 14.89], [4.502, 7.71, 18.701], [6.638, 9.415, 15.608], [0.141, 1.08, 14.452], [8.124, 4.037, 17.237], [9.812, 10.14, 15.045], [9.12, 2.938, 14.097], [10.03, -0.119, 16.822], [3.514, 5.54, 14.323], [2.66, 4.87, 17.059], [4.228, 1.106, 14.62], [2.64, 2.797, 13.843], [8.355, 7.496, 13.294], [0.49, 3.838, 15.247], [7.813, 4.168, 15.49], [0.685, 6.23, 14.67]]}, "run_times": ["melt and quench of 2 cells with the learned potential PET-MAD, 64 runs (160 atoms): 2,497 to 6,176 s each on 4 vCPUs (AMD EPYC, Intel Xeon).", "r²SCAN relaxation, 125 runs (160 atoms): 102 to 936 s each on 16 vCPUs (AMD EPYC, Intel Xeon).", "HSE06 single point, 4 runs (160 atoms): 386 to 855 s each on 16 vCPUs (AMD EPYC, Intel Xeon)."]}